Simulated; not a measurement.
{"formula": "Cu", "space_group": "Fm-3m", "property": "dilute substitutional solute", "of": {"solute": "Pt"}, "method": {"name": "r²SCAN supercell, relaxed in a fixed cell and corrected for its strain", "program": "dft", "known_error": "In pure non-magnetic metals, plain r²SCAN missed 22 measured heats of solution by 0.13 eV on average and up to 0.5, 32 changes of volume by 0.6 Å³ and up to 3.8, with transition metals' the worst, and 18 bindings with a vacancy by 0.07 eV and up to 0.2, and all three heats at saturation were 0.3 to 0.7 eV too high."}, "notes": ["One atom of Pt took the place of one of Cu in a supercell of 64 atoms that repeats every 10.1 Å, and the atoms were relaxed in the fixed cell.", "No site between the atoms was calculated. Each relaxation kept its starting symmetry, so a lower form with less would have been missed. Zero-point motion and the entropy of vibrations are left out."], "caution": "The crystal's structure or ground state is in some doubt; see the notes after the results.", "structure": {"cell": {"a": 3.577}, "sites": [["Cu", "4a", 0, 0, 0]], "relaxed_in": "r²SCAN", "starting_structure": "a measured one from the Crystallography Open Database"}, "values": {"replaces": "Cu", "heat_of_solution_from_its_element_eV": -0.61, "heat_of_solution_at_saturation_eV": 0.09, "change_of_volume_Å3_per_solute_atom": 4.8, "strongest_binding_with_a_neighbouring_vacancy_eV": 0.01}, "ground_state": {"method": "r²SCAN", "program": "dft", "energy_above_hull_meV_per_atom": 0, "magnetic_order": "none"}, "notes_on_the_results": {"notes": ["Its heat of solution is −0.61 eV, counted from fcc Pt (space group Fm-3m), so dissolving it gives off heat. At saturation the heat is 0.09 eV, with a chemical potential, counted from the element at 0 K, of −0.70 eV for Pt, in equilibrium with solid PtCu₇ from Alexandria. That heat depends on how stable solid PtCu₇ really is, for which only a predicted structure was used. The higher that is, the less dissolves.", "Relaxing moves the nearest atoms: 12 Cu by 0.04 Å outwards on average. By the cell's stress and the host's bulk modulus, each atom of Pt would swell the crystal by 4.8 Å³, or 42% of a mean atom's volume. For the fixed cell's strain, 0.01 eV has been taken off its energy there. The Pt has next to no moment.", "Its binding energy with a vacancy of Cu at 2.53 Å is 0.01 eV, which is too little to tell from none. There the Pt moves 0.06 Å towards the empty site. That is counted from the solute and the vacancy in cells of their own, with every cell corrected for its strain.", "The remaining notes are on the crystal's structure and ground state.", "Only estimates put some other structures of this formula higher, so one may still be lower. They rest partly on a stored DFT result in the DFT code's r²SCAN+rVV10, shifted by a fit to the scale of the DFT code's r²SCAN, and partly on structures that a learned potential relaxed, and DFT didn't."]}, "run_times": {"this_property": ["Choice of a supercell: 6 s on 16 vCPUs (AMD EPYC).", "r²SCAN single point, 3 runs (1 atom, 24×24×24 k-mesh): 4 to 5 s each on 4 vCPUs (AMD EPYC), summing to 14 s.", "r²SCAN single point, 7 runs: from 24 s (64 atoms, 3×3×3 k-mesh, spin-polarised) to 5.2 min (63 atoms, 6×6×6 k-mesh) on 16 vCPUs (AMD EPYC), summing to 12 min.", "r²SCAN relaxation in a fixed cell, 6 runs (3×3×3 k-mesh): from 21 s (64 atoms, 4 steps) to 88 s (63 atoms, 5 steps) on 16 vCPUs (AMD EPYC), summing to 4.2 min.", "Together these used 4.3 vCPU-hours.", "Its runs, timed or not, include those on the perfect crystal, but not any shared ones behind its elements' energies and its competing phases."]}}